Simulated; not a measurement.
{"formula": "SrSiO3", "space_group": "Pm-3m", "property": "point defect", "of": {"defect": "Si vacancy"}, "method": {"name": "r²SCAN supercell at one k-point, searched from several starting structures in PBEsol, corrected for its size, and set against HSE06's band edges", "program": "VASP 6.6.1, with our DFT code for the band edges and the permittivity, our DFT code for the search for higher spins, and pydefect 0.10.1 for the correction", "known_error": "This sort of defect wasn't checked systematically, but donors' levels deeper than 0.1 eV were 0.4 eV from measured ones on average, and anion vacancies' 0.6 eV, and localised holes were up to 0.8 eV too deep; formation energies were 0.5 eV off for Schottky and Frenkel pairs, nearly all in halides, and a like calculation of neutral oxygen vacancies was 0.8 eV off."}, "notes": ["At a charge of −2 or above, the vacancy's holes can bond the anions around it in many ways. So further starting structures brought those anions together, or moved one towards the empty site. The most promising new structures, if any, were also relaxed in r²SCAN, and count where it finds them clearly lower. A still lower one isn't ruled out.", "The remaining notes are on the crystal's structure and ground state.", "The gap in r²SCAN is typically 20 to 30% too narrow, by our tests."], "caution": "Some of these results are doubtful; see the notes after them.", "values": {"host_band_gap_eV": 4.71, "stable_charges": null, "transition_levels": [{"charges": "+2/+1", "above_valence_band_eV": null, "below_conduction_band_eV": null}, {"charges": "+1/-1", "above_valence_band_eV": null, "below_conduction_band_eV": null}, {"charges": "-1/-2", "above_valence_band_eV": null, "below_conduction_band_eV": null}, {"charges": "-2/-3", "above_valence_band_eV": null, "below_conduction_band_eV": null}, {"charges": "-3/-4", "above_valence_band_eV": 1.99, "below_conduction_band_eV": 2.72, "kind": "hole localised at the defect"}], "formation_energy_with_fermi_level_at_valence_band_top_eV": {"+2": null, "+1": null, "-1": null, "-2": null, "-3": 8.54, "-4": 10.53}, "formation_energy_with_fermi_level_in_mid_gap_eV": 1.1, "growth_for_these_energies": {"favours_the_defect": "most", "chemical_potentials_from_elements_at_0_K_eV": {"Si": -6.86}, "in_equilibrium_with": ["the phases into which the crystal would decompose, in its place", "O₂ gas at 1000 K and 1 bar", "solid SiO₂ from the Materials Project"]}, "opposite_growth": {"chemical_potentials_from_elements_at_0_K_eV": {"Si": 0.0}, "in_equilibrium_with": ["the phases into which the crystal would decompose, in its place", "elemental Si"], "adds_to_formation_energy_eV": 6.86}, "unpaired_electrons": {"+2": null, "+1": 1, "-1": 3, "-2": 2, "-3": 1, "-4": 0}, "capture_of_a_carrier": {"charge_before": -3, "captures": "electron", "zero_phonon_line_eV": 2.72, "relaxation_energy_eV": 0.96, "mean_phonon_energy_meV": 73, "huang_rhys_factor": 13.0, "classical_barrier_to_nonradiative_capture_eV": 0.82, "emission_peak_if_radiative_eV": 1.77, "emission_width_at_300_K_eV": 0.66}}, "structure": {"cell": {"a": 3.658}, "sites": [["Sr", "1a", 0, 0, 0], ["Si", "1b", 0.5, 0.5, 0.5], ["O", "3c", 0, 0.5, 0.5]], "relaxed_in": "r²SCAN", "starting_structure": "a calculated one from the Materials Project"}, "ground_state": {"method": "r²SCAN", "program": "our DFT code", "energy_above_hull_meV_per_atom": 278, "magnetic_order": "none"}, "notes_on_the_results": {"notes": ["Charges from +4 to −4 were calculated, in a supercell of 80 atoms whose images lie 10.3 Å apart. There, at one mean-value k-point, away from Γ, VASP relaxed 43 defect structures with PBEsol, and then, with r²SCAN, the best at each charge that the defect held. A relaxation stops, often at its first step in the second functional, once it is predicted to gain under 4 meV more in the first or 8 meV in the second, and that gain is counted. One that runs out of steps may have up to 50 meV left. The size correction (after Kumagai and Oba) uses a static permittivity of 21.", "Aligned by the mean electrostatic potential, HSE06's valence-band top lies 0.89 eV below r²SCAN's, and its conduction-band bottom 0.08 eV above r²SCAN's, whose gap is 3.74 eV with the supercell's settings. Unless it is said below, a deep level stays put while those edges move, so its depth changes by that edge's shift.", "The level (−2/−3) isn't settled, since if the localised hole comes out too deep, it comes out too near the valence band. At the level (−3/−4) the hole is localised on a single O (one with 1 Si and 4 Sr neighbours). Its energy is taken from the orbital that it empties, in the distorted cell with that orbital filled, since r²SCAN would spread it out, and moves with the valence-band top from r²SCAN to HSE06.", "At a charge of −4, its 6 nearest O (at first 1.83 Å away) move about 0.25 Å outwards. At a charge of −2, with two unpaired electrons and 46% of the atoms' spin on six O, its 6 nearest O (at first 1.83 Å away) move about 0.25 Å outwards. At a charge of −1, with three unpaired electrons and 45% of the atoms' spin on six O, its 6 nearest O (at first 1.83 Å away) move about 0.25 Å outwards. At a charge of +1, with one unpaired electron and 53% of the atoms' spin on two O, its 6 nearest O (at first 1.83 Å away) move by up to 0.3 Å outwards and 0.7 Å inwards, and two O have formed a bond of 1.27 Å. At a charge of +2, with two unpaired electrons and 78% of the atoms' spin on seven O, one O atom nearby moves 1.4 Å towards the site, and then has 2 O at 1.38 Å. At a charge of −3 the defect has the localised hole. 60% of its orbital is on one O, with 22% in all on two more O nearby. The first O's bond to Si, of 1.63 Å, lengthens by 0.06 Å, and its 4 bonds to Sr, of 2.47 Å, lengthen by between 0.05 and 0.10 Å.", "These energies put the crystal 222 meV per atom above its competing phases of other formulas, so it is taken as level with them, which narrows the chemical potentials' range or fixes them.", "Where a closed shell's last filled and first empty orbitals lay close in energy and were at least partly localised, our DFT code relaxed it in r²SCAN both without spin and as a triplet. For the charge of +4, where they lay 0.01 eV apart, the triplet puts a hole into the valence band, and so isn't counted as a state of the defect; its total energy is 0.63 eV lower than the closed shell's. With the true, wider gap the defect might hold such a triplet, so the spin at +4 is unsure in r²SCAN. For the charge of +2, where they lay 0.15 eV apart, the triplet was then relaxed in VASP too, and there it lies 0.14 eV lower than the closed shell, and so takes its place. So the spin at +2 is unsure in r²SCAN. No state with opposed spins and no net moment was sought.", "For the charge of +4 the higher spin is passed over only for how its spread carriers are counted. With the true, wider gap the defect might hold them otherwise than in r²SCAN, and that spin might then be the lower. So the energy at a charge of +4 turns on that, and isn't settled.", "At a charge of −3 the defect can capture an electron from the conduction-band bottom, which frees 2.72 eV. The atoms then move, by 1.7 amu^½ Å in mass-weighted distance, and give 0.96 eV to phonons, so the emission peaks at 1.77 eV. Of that relaxation, 0.32 eV is the correction for the cell's size, mostly for the ions' polarisation beyond it. The motion and its forces are only those within the cell. By the forces that set off that motion, the phonons' mean energy is 73 meV, and so the Huang–Rhys factor is 13. That makes the band 0.62 eV wide at half its height in the cold, and 0.66 eV at 300 K. The two states' parabolas cross 0.82 eV up, which is the classical barrier to capture without light. Any error in HSE06's gap passes into these energies. Stiff modes rule the phonons' mean energy, so the Huang–Rhys factor is a lower bound. In our tests in GaN, this method's emission peaks were 0.15 to 0.9 eV too low.", "This method gives each carrier all of its band edge's move from r²SCAN to HSE06, or none of it, though a carrier may really take a part. Carriers that several atoms near the defect share are given none, which may leave the calculated state too low at a charge of +4, +3, +2, +1, 0, −1 and −2. Carriers in a wide orbital are given all of it, which raises the calculated state by 1.8 eV at a charge of +4, and may be too much. So the energy at a charge of +4, +3, +2, +1, 0, −1 or −2 turns on that, and isn't settled. That leaves the list of stable charges and the levels (+2/+1), (+1/−1), (−1/−2) and (−2/−3) unsettled.", "By this method a hole also traps itself in the perfect crystal, by 0.32 eV, so no more than the rest of its depth binds it to the defect.", "These numbers aren't settled, and are only for information. The charges that came out stable are +2, +1, −1, −2, −3 and −4.", "O₂ is taken as no richer than at 1000 K and 1 bar, and all else is at 0 K. With the Fermi level less than 2.08 eV below the conduction-band bottom its energy is below zero, so it would form until it had pushed the Fermi level back. No growth is in equilibrium with so unstable a crystal. Its own atoms' chemical potentials are on average 0.22 eV higher than those that are used, and one element's may be many times that, which would shift the formation energies, but not the levels.", "The size correction reaches 3.1 eV, so the energy at a charge of −4 is less sure. By this method, the last hole at a charge of +2 is bound hardly more deeply, if at all, than one that traps itself in the perfect crystal, which gains 0.32 eV with its self-interaction avoided. So it may belong or pass to the host, and that charge may not be stable. Each charge's spin was chosen at a k-point that splits degenerate levels, and in PBEsol unless another came close there or a triplet was run as above, so a higher one may be the true one. Only the nearest neighbours are listed, so longer bonds may be left out. HSE06 often makes so wide a gap too narrow, by a few tenths of an eV or, in the widest, by over 2 eV, so levels may lie further from one edge or both than is given, and one just inside the true gap may be missed. The edges' error also passes into the formation energies of charged states, and of those with a shallow or localised carrier.", "At one or more charges, the potentials at the distant atoms, on which the correction for the supercell's size is aligned, disagree among themselves. So that correction is unusually uncertain there, and the values that it's likeliest to spoil aren't given.", "The remaining notes are on the crystal's structure and ground state.", "The crystal lies 278 meV per atom above another structure of this formula, a measured one (COD 2006166) in space group C2/c."]}, "run_times": {"this_property": ["Our DFT code, r²SCAN single point (5 atoms, 256 k-points): 5 s on 4 vCPUs (Intel Xeon Platinum 8259CL).", "Our DFT code, HSE06 single point with band energies (5 atoms, 5×5×5 k-mesh, bands at 1 k-point): 6 s on 16 vCPUs (AMD EPYC).", "Our DFT code, r²SCAN single point with band energies (5 atoms, 500 k-points, bands at 4 k-points): 5 s on 4 vCPUs (AMD EPYC).", "Our DFT code, r²SCAN DFPT Γ-point phonons, permittivity and Born charges with their ground state (5 atoms, 256 k-points, further k-points of its own for the field's response): 11 s on 4 vCPUs (AMD EPYC).", "pydefect, finite-size charge corrections, 53 runs: 1 to 4 s each on 4 vCPUs, summing to 2.2 min.", "Our DFT code, r²SCAN relaxation of a supercell's atoms, to compare its spins, 4 runs (79 atoms, 1 k-point): from 49 s (4 steps) to 4.5 min (spin-polarised, 11 steps) on 4 vCPUs (Intel Xeon), summing to 9.8 min.", "Its runs, timed or not, include those on the perfect crystal, and any on an element, but not those behind its hull of competing phases."]}}